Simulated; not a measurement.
{"film": "amorphous In–Ga–Zn oxide (In:Ga:Zn = 2:3:1)", "defect": "two H in an oxygen vacancy", "series": "Pairs of H in oxygen vacancies in amorphous In–Ga–Zn oxide (In:Ga:Zn = 2:3:1), from site to site", "method": "Plane-wave PAW DFT in our DFT code, at the one k-point (¼, ¼, ¼) and at the film's own fixed lattice. r²SCAN found the structures, with the middle of a smooth cutoff at 330 eV in the searches and then at 540 eV. HSE06, DD-PBE0 and HISS are single points at those structures, at 510 eV. DD-PBE0 has 1/ε∞ = 0.282 of exact exchange, by the film's calculated ε∞, and HISS is a double range-separated hybrid. An even number of electrons was relaxed without spin, and then tested for a lower magnetic state in r²SCAN, but in the hybrids only at saddles with a narrow gap. \"HSE06, relaxed\" is no single point, but has each structure converged again in HSE06. At each charge DFT relaxed starting structures about the site, and for a full shell that stayed there a learned potential proposed more. The lowest form at the site was taken, which needn't be the lowest in the cell. Where hops were searched, it then settled, step by step, into any lower minimum that it reaches with its electrons kept, either over less than 0.2 eV or, if that minimum is no hop away, by a way no higher than its lowest hop. Values are for the settled form unless they say otherwise. At charge 0 only forms with both H on metals were searched, and others may lie lower. At +2, which was searched less widely, the pair is H₂, or one H on metal with a hydroxyl near it. A formation energy has the Fermi level at the conduction edge, counts O from ½O₂ and H from ½H₂ at rest, and has Kumagai and Oba's correction for a charge's images. A level (q/q′) is the Fermi level at which those charges tie. Levels are counted from the same method's conduction edge in the perfect cell, with its atoms at rest, so a negative one is in the gap and a positive one in the band. That edge is at Γ, from a 2×2×2 mesh. Electrons that spread over more than a quarter of the atoms are the band's, and give no value. Atoms' shares and charges, lengths and harmonic wavenumbers are r²SCAN's. A free energy adds the ideal gas and three modes for each atom that comes or goes, and no other change in the film's vibrations or edges. To see whether the glass itself had relaxed, each full shell's form was undone, with any missing O put back in the best of up to 25 holes. A form one hop away wasn't, and may include such a gain. It's the end of one of the lowest few hops, and others may end lower. In, Ga and Zn count as bonded to O within 2.65, 2.35 and 2.5 Å, and to H within 2.45, 2.2 and 2.25. A bond to O is broken or made if it passes that by 0.15 Å on both sides. Coordinates are in Å from the O, the vacant site, the H or the middle of two H.", "film's_making": "The film is modelled by 8 cubic, periodic and stoichiometric cells of 174 atoms, with no surface and no hydrogen of their own. A learned potential cooled each from a melt, at 10 K/ps from 1,900 to 700 K, at no pressure. r²SCAN relaxed the cells to zero pressure, though a cube keeps a shear stress of about 1 GPa, and aged them: it put a vacancy (neutral, and +2) or a proton at each O, or a hydride beside each metal atom, relaxed, undid that and relaxed again, and kept any form that was over 0.04 eV lower with no O–O or metal–metal bond. A wider search can still find lower ones. A sputtered or ALD film isn't made so, and its structure may differ.", "known_errors": "At 34 sites r²SCAN's search was repeated with twice the effort and another seed. Of their 60 forms, 49 kept their energy within 0.05 eV. Seven came out lower, by up to 0.4 eV (about 30% of r²SCAN's gap), and four higher, by up to 0.75. Forms in five compositions were relaxed again in cells eight times as large, in r²SCAN at the lower cutoff and with no new search. Some bare vacancies then gave their electrons to the band, and fell by 0.4 to 1.5 eV (30% of r²SCAN's gap or more), so the small cell can hold forms that a film wouldn't. They were all three neutral ones whose filled level lay within 0.3 eV of the conduction edge, three of 13 from there to 0.7, and seven of nine at +1 within 0.6, but none of 13 deeper forms. With electrons kept at the defect, 39 levels moved by 0.05 eV (root mean square; 4% of that gap), and 81 formation energies by 0.06, but 20 others, in which more than five atoms move over 0.5 Å, by 0.18 (15%). At the same structures, 16 r²SCAN levels differed in VASP by 0.04 eV, and 40 formation energies by 0.07 (root mean squares; 3 and 5% of the gap). From each method's conduction edge, 29 levels lay on average 0.57 eV higher in r²SCAN than in the RPA with G₀W₀'s edge, and 0.40 higher in HSE06 (19 and 14% of G₀W₀'s gap). DD-PBE0's and HISS's differed from the RPA's by 2 and 5% of it (root mean squares), though their gaps are 17% wider.", "lab_check": "We found no measured thermodynamic level or formation energy of this defect in an amorphous film, so those and their trends with composition are unchecked. HSE06's gap of amorphous InGaZnO₄ is 21% under measured ones, and DD-PBE0's and HISS's are 8 to 9% over.", "cell": {"atoms": "In24 Ga36 Zn12 O102", "side_Å": 13.04, "film's_density_g/cm³": 5.81}, "site": "cell 4, site 168 (In2Ga), an O that was chosen at random, apart from its cell's others", "that_O_in_the_perfect_film": {"its_metals_(and_how_many_O_each_has)": "Ga at 1.83 Å (4 O), In at 2.01 Å (4 O), In at 2.33 Å (6 O)", "Bader_charge_e": -1.3, "electron's_potential_energy_over_the_mean_at_O_eV": 0.05, "atoms_within_3.5_Å_xyz": "O 0.00 0.00 0.00; Ga -0.40 -1.78 0.11; In 1.56 1.00 0.79; In -2.11 0.77 -0.62; O -2.02 -1.61 -0.70; Ga 0.75 1.17 -2.42; O -2.05 1.29 1.40; O 1.66 2.05 -1.03; O -1.09 1.32 -2.33; O 0.89 -2.82 -0.57; O -0.94 -2.09 1.96; Zn -1.82 -0.23 2.48; O 1.19 -0.54 -2.98; O 3.15 -0.08 1.50"}, "cell's_gap_eV": {"r²SCAN": 1.7, "HSE06": 2.83, "DD-PBE0": 3.84, "HISS": 3.78, "HSE06, relaxed": 2.9}, "calculated_static_permittivity_in_the_correction": 12.9, "charges": [{"charge": "+2", "starting_structures": "31, of which 2 went to another place or bonding", "hydrogen_is": "one H on metal and a hydroxyl", "hydrogen": [{"nearest_O_Å": 2.709, "its_metals": "Ga at 1.69 Å (3 O), In at 1.87 Å (4 O)", "other_H_Å": 2.939, "Bader_charge_e": -0.46}, {"nearest_O_Å": 0.978, "next_O_Å": 2.13, "between_those_O_Å": 3.05, "nearest_O's_metals": "In at 2.23 Å (4 O), In at 2.28 Å (6 O), In at 2.40 Å (6 O)", "other_H_Å": 2.939, "Bader_charge_e": 0.6}], "from_the_chosen_site_Å": 1.73, "film's_change": {"furthest_move": "In by 0.70 Å", "move_over_0.5_Å": "1 In and 1 O", "bonds_made": "1 In–O"}, "atoms_within_3.5_Å_xyz": "H -0.26 -0.94 -1.10; H 0.26 0.94 1.10; In 1.36 -0.01 -1.08; O 1.09 1.27 0.72; O -2.35 0.56 -0.24; O -0.96 -0.40 2.23; Zn -2.46 -0.85 1.01; O 2.72 -0.80 0.16; Ga -1.01 -2.44 -1.28; O 0.98 1.34 -2.55; O -1.57 -2.74 0.52; O -1.02 2.47 1.95; In -0.18 -2.29 2.45; In 2.83 0.23 2.02", "H's_wavenumbers_cm⁻¹": [3529, 1724, 995, 817, 786, 550], "formation_energy_eV": {"r²SCAN": 2.7, "HSE06": 2.98, "DD-PBE0": 3.86, "HISS": 3.99, "HSE06, relaxed": 3.07}, "of_which_the_images'_correction_in_r²SCAN_eV": 0.42, "to_add_for_a_free_energy_eV": {"for its O, against 0.2 bar of O₂": {"100 °C": -0.39}, "for its H, against 0.05 bar of H₂": {"100 °C": 0.75}, "note": "Those two gases can't be in equilibrium together. In H₂, water sets a far lower potential for O, which wasn't calculated."}}, {"charge": "+1", "starting_structures": "2, of which 1 trapped their charge elsewhere in the film and 1 gave electrons to the conduction band", "no_form": "r²SCAN found none here, and the hybrids weren't tried."}, {"charge": "0", "starting_structures": "39", "hydrogen_is": "two H on metals", "hydrogen": [{"nearest_O_Å": 2.476, "its_metals": "In at 1.72 Å (3 O), Ga at 2.01 Å (3 O)", "other_H_Å": 2.41, "Bader_charge_e": -0.39}, {"nearest_O_Å": 2.563, "its_metals": "Ga at 1.59 Å (3 O), In at 1.99 Å (4 O)", "other_H_Å": 2.41, "Bader_charge_e": -0.45}], "from_the_chosen_site_Å": 0.52, "film's_change": {"furthest_move": "O by 1.36 Å", "move_over_0.5_Å": "5 O", "bonds_broken": "1 In–O and 1 Ga–O", "bonds_made": "3 Ga–O"}, "H's_wavenumbers_cm⁻¹": [1908, 1807, 774, 714, 486, 406], "formation_energy_eV": {"r²SCAN": 3.64, "HSE06": 3.51, "DD-PBE0": 3.5, "HISS": 3.66, "HSE06, relaxed": 3.52}, "a_lower_form_one_hop_away": {"hop": "from two H on metals to H₂", "barrier_in_r²SCAN_eV": 1.18, "formation_energy_eV": {"r²SCAN": 3.23, "HSE06": 3.14, "DD-PBE0": 3.19, "HISS": 3.5, "HSE06, relaxed": 3.15}}, "to_add_for_a_free_energy_eV": {"for its O, against 0.2 bar of O₂": {"100 °C": -0.39}, "for its H, against 0.05 bar of H₂": {"100 °C": 0.6}, "note": "Those two gases can't be in equilibrium together. In H₂, water sets a far lower potential for O, which wasn't calculated."}}], "level_(+2/0)_from_the_conduction_edge_eV": {"r²SCAN": 0.47, "HSE06": 0.26, "DD-PBE0": -0.18, "HISS": -0.16, "HSE06, relaxed": 0.23}, "that_level_with_the_lower_forms_one_hop_away_eV": {"r²SCAN": 0.27, "HSE06": 0.08, "DD-PBE0": -0.34, "HISS": -0.25, "HSE06, relaxed": 0.04}, "stable_charge_at_the_conduction_edge,_before_any_hop": {"r²SCAN": "+2", "HSE06": "+2", "DD-PBE0": "0", "HISS": "0", "HSE06, relaxed": "+2"}, "those_methods_agree_on_it": false, "formation_energy_of_this_site's_vacancy_with_no_H,_before_any_settling_elsewhere,_by_charge_eV": {"+2": {"r²SCAN": 4.3, "HSE06": 4.53, "DD-PBE0": 5.42, "HISS": 5.49, "HSE06, relaxed": 4.57}, "0": {"r²SCAN": 2.84, "HSE06": 2.63, "DD-PBE0": 2.69, "HISS": 3.02, "HSE06, relaxed": 2.63}}, "energy_of_filling_it_from_H₂,_for_each_H,_with_electrons_at_the_conduction_edge_eV": {"from charge 0 to 0": {"r²SCAN": 0.4, "HSE06": 0.44, "DD-PBE0": 0.41, "HISS": 0.32, "HSE06, relaxed": 0.45}, "from charge +2 to 0": {"r²SCAN": -0.33, "HSE06": -0.51, "DD-PBE0": -0.96, "HISS": -0.91, "HSE06, relaxed": -0.52}}, "note_on_the_runs": "A run of rough relaxations has up to four, with the time of all and the steps of the longest.", "run_times": ["rough r²SCAN relaxations of a search, in our DFT code, 18 runs (175 atoms): 111 to 341 s each on 8 vCPUs (AMD EPYC).", "relaxations with a learned potential, and not DFT, 2 runs (175 atoms): 6 to 7 s each on one shared H100.", "rough r²SCAN relaxations of a search, in our DFT code, 10 runs (174 to 175 atoms): 101 to 1,175 s each on 4 vCPUs (AMD EPYC, Intel Xeon).", "r²SCAN relaxation and single point, in our DFT code, 2 runs (175 atoms): 185 to 293 s each on 8 vCPUs (AMD EPYC, Intel Xeon).", "single points in HSE06, DD-PBE0, HISS, with the search for lower states, in our DFT code, 2 runs (175 atoms): 50 to 69 s each on one H100.", "HSE06 relaxation and single point, in our DFT code, 2 runs (175 atoms): 26 to 27 s each on one H100.", "r²SCAN force constants by finite differences, in our DFT code, 3 runs (174 to 175 atoms): 239 to 491 s each on 8 vCPUs (AMD EPYC).", "the molecule O₂ in each method, in our DFT code (2 atoms): 42 s on one H200.", "the molecule H₂ in each method, in our DFT code (2 atoms): 59 s on one H200.", "rough r²SCAN relaxations of a search, in our DFT code (174 atoms): 9 s on one H200.", "r²SCAN relaxation and single point, in our DFT code (174 atoms): 19 s on one H200.", "single points in HSE06, DD-PBE0, HISS, with the search for lower states, in our DFT code (174 atoms): 41 s on one H200.", "HSE06 relaxation and single point, in our DFT code (174 atoms): 30 s on one H200.", "single points in r²SCAN, HSE06, DD-PBE0, HISS, with the search for lower states, in our DFT code (174 atoms): 136 s on one H200.", "single points in HSE06, with the search for lower states, in our DFT code (174 atoms): 39 s on one H200."]}